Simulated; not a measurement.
{"formula": "NaCm(SO4)2", "space_group": "P-1", "property": "electric field gradients and quadrupole couplings", "method": {"name": "r²SCAN", "program": "dft", "known_error": "In our tests on 74 crystals, none a known magnet or with a U, 83 quadrupole couplings lay typically 10% from the measured ones, but small ones can be far off, and in four salts with nearly degenerate d orbitals Fe's Mössbauer splittings were mostly 1.6 to 3 times too large."}, "notes": ["The gradients are for atoms at rest. Vzz is the tensor's principal value of largest size. A coupling is the size of eQVzz/h, for the isotope's tabulated quadrupole moment Q (Stone, IAEA, INDC(NDS)-0833, 2021). A site's number counts its element's sites in the structure's order.", "Spin–orbit coupling is left out, which can move the gradients at and beside Cm. In our tests it moved some heavy elements' by next to nothing, and Bi's in Bi₂Se₃ by over half.", "The gradients are those of the magnetic state, whose order, uneven filling of the orbitals or slight distortion can give a site a gradient or an asymmetry that the structure's symmetry forbids. Where it makes a site's atoms differ, the largest is given. An NQR line leaves out the hyperfine field of that order, which would split it.", "The remaining notes are on the crystal's structure and ground state.", "Nearly all the compounds of Cm from which the hull is built are copies of like elements' compounds, so a missing competing phase is likelier than usual.", "The gap in r²SCAN is typically 20 to 30% too narrow, by our tests.", "With spin–orbit coupling a gap in r²SCAN is usually too narrow, so it needn't be nearer the real one than the gap without.", "r²SCAN can choose the wrong magnetic order, or give one to a crystal that really has none."], "caution": "Some of these results are doubtful; see the notes after them.", "values": {"sites": {"Na": {"Vzz_1e21_V_per_m2": 0.83, "asymmetry": 0.48, "Vzz_axis": "at 71° to its shortest bond (to O)", "isotope": "23Na", "quadrupole_coupling_size_MHz": 2.08, "highest_NQR_line_MHz": 1.08}, "Cm": {"Vzz_1e21_V_per_m2": null}, "S1": {"Vzz_1e21_V_per_m2": 1.59, "asymmetry": 0.81, "isotope": "33S", "quadrupole_coupling_size_MHz": 2.68, "highest_NQR_line_MHz": 1.48}, "S2": {"Vzz_1e21_V_per_m2": 0.71, "asymmetry": 0.96, "isotope": "33S", "quadrupole_coupling_size_MHz": 1.19, "highest_NQR_line_MHz": 0.679}, "O1": {"Vzz_1e21_V_per_m2": 12.8, "asymmetry": 0.05, "isotope": "17O", "quadrupole_coupling_size_MHz": 7.93, "highest_NQR_line_MHz": 2.38}, "O2": {"Vzz_1e21_V_per_m2": 12.8, "asymmetry": 0.07, "isotope": "17O", "quadrupole_coupling_size_MHz": 7.95, "highest_NQR_line_MHz": 2.38}, "O3": {"Vzz_1e21_V_per_m2": 12.6, "asymmetry": 0.21, "isotope": "17O", "quadrupole_coupling_size_MHz": 7.82, "highest_NQR_line_MHz": 2.33}, "O4": {"Vzz_1e21_V_per_m2": 13.6, "asymmetry": 0.22, "isotope": "17O", "quadrupole_coupling_size_MHz": 8.43, "highest_NQR_line_MHz": 2.51}, "O5": {"Vzz_1e21_V_per_m2": 13.2, "asymmetry": 0.2, "isotope": "17O", "quadrupole_coupling_size_MHz": 8.19, "highest_NQR_line_MHz": 2.44}, "O6": {"Vzz_1e21_V_per_m2": 13.8, "asymmetry": 0.16, "isotope": "17O", "quadrupole_coupling_size_MHz": 8.53, "highest_NQR_line_MHz": 2.55}, "O7": {"Vzz_1e21_V_per_m2": 13.9, "asymmetry": 0.13, "isotope": "17O", "quadrupole_coupling_size_MHz": 8.6, "highest_NQR_line_MHz": 2.57}, "O8": {"Vzz_1e21_V_per_m2": 14.0, "asymmetry": 0.13, "isotope": "17O", "quadrupole_coupling_size_MHz": 8.65, "highest_NQR_line_MHz": 2.59}}}, "structure": {"cell": {"a": 6.307, "b": 6.922, "c": 7.102, "alpha": 99.13, "beta": 96.22, "gamma": 90.67}, "sites": [["Na", "2i", 0.0598, 0.1929, 0.2864], ["Cm", "2i", 0.3615, 0.6949, 0.2045], ["S", "2i", 0.1321, 0.3171, 0.7855], ["S", "2i", 0.4362, 0.7868, 0.7141], ["O", "2i", 0.0017, 0.16, 0.8413], ["O", "2i", 0.0178, 0.5267, 0.2489], ["O", "2i", 0.2465, 0.2445, 0.6199], ["O", "2i", 0.2863, 0.7917, 0.5392], ["O", "2i", 0.303, 0.3925, 0.9443], ["O", "2i", 0.3108, 0.7941, 0.8789], ["O", "2i", 0.4106, 0.0442, 0.2538], ["O", "2i", 0.4394, 0.3923, 0.3125]], "relaxed_in": "r²SCAN", "starting_structure": "a guess, made by putting other elements into another crystal's structure, with its cell estimated from like compounds, by learned potentials and a fit to DFT's volumes"}, "ground_state": {"method": "r²SCAN", "program": "dft", "energy_above_hull_meV_per_atom": 0, "magnetic_order": "antiferromagnetic", "kind_of_order_is_decided_in_this_method": false}, "notes_on_the_results": {"notes": ["In 10²¹ V/m², Vzz comes out as +23.5 (asymmetry 1.00) at Cm. That isn't given as a value, since the f shell may be partly filled, and this calculation can't be relied on for which of its orbitals are filled.", "Where the asymmetry is near 1, Vzz's sign and axis say little.", "The remaining notes are on the crystal's structure and ground state.", "The magnetic order is undecided, since the lowest states are too close to rank with confidence.", "The gap depends on the order: in r²SCAN and on the same k-points, another state, with a net moment of 7.0 μB per formula unit, has a gap that is 0.17 eV narrower."]}, "run_times": {"this_property": ["r²SCAN single point with electric field gradients (24 atoms, 144 k-points, spin-polarised): 42 s on 16 vCPUs (AMD EPYC)."]}}